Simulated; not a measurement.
{"material": "amorphous Sb₄₉Ge₂₀Te₃₁", "family": "selector and phase-change alloys", "design": {"base": "Sb", "second": "Ge", "second_percent": 20, "third": "Te", "third_percent": 31, "fourth": null, "fourth_percent": 0}, "nominal_atomic_percent": {"Ge": 20.0, "Sb": 49.0, "Te": 31.0}, "method": "One cell of this glass, which learned potentials quenched from the melt and DFT then relaxed. One cell's values scatter about the glass's. The melts were cooled under a load, which was chosen to bring six trial glasses near their measured densities. So fast a quench leaves more disorder than a real glass has, and the composition may really crystallise or unmix. VASP then calculated the cells in r²SCAN+rVV10 at one k-point, without spin. A cell counts as relaxed if no force is over 0.15 eV/Å. A learned potential proposes how the ions follow a strain or a field, and directions in which it slides are pinned. That can leave one cell's modulus a fifth too high. The moduli are Voigt's averages, an upper bound. Neighbours are counted within 0.4 Å of the sum of their covalent radii but not across four-membered rings, and their means are over the atoms. The mean bond length averages each kind of bond's median. The formation energy is from the elements' crystals and molecules, whose runs had their own cutoff and k-meshes, with no correction. The electrons' responses are plain r²SCAN's. The spectrum is of independent electrons on a finer mesh, with the empty bands raised by HSE06's shift. Tauc's line is fitted where α is 100,000 to 400,000 per cm. The index is at 1550 nm, from that spectrum alone. The index leaves out the defects' absorption, below the Tauc gap or under 0.25 eV in r²SCAN. A nearly gapless cell's index can be a fifth from the others'.", "check_against_measurements": {"summary": "Against measurements on chalcogenide films and glasses, this method's mean error, and its root-mean-square error in a change, were: density 3% low and 4% (32 cases, and 1 with no value); Young's modulus 14% low and 20% (32 cases); index 7% high and 11% (18 cases); dielectric constant κ 4% high and 24% (8 cases, and 2 with no value); Tauc gap 22% low and 29% (27 cases). Over amorphous materials of all sorts, they were 1% high and 2% for 50 bond lengths, and 1% high and 13% for 53 coordination numbers. Between like materials the Tauc gap did no better than predicting no change. There were too few cases to judge dielectric constant κ. No formation energy or thermal conductivity was compared.", "properties": {"density": {"bar": "met", "least_change_taken_as_resolved": "10%"}, "Young's modulus": {"bar": "missed, with an error in a change of 20%, against a bar of 13% and 44% for predicting no change", "least_change_taken_as_resolved": "22%"}, "refractive index": {"bar": "missed, with an error in a change of 11%, against a bar of 3.5% and 22% for predicting no change", "least_change_taken_as_resolved": "13%"}, "mean bond length": {"bar": "missed, with an error in a change of 2.7% among films, against a bar of 2% and 22% for predicting no change", "least_change_taken_as_resolved": "4%"}, "mean coordination number": {"bar": "missed, with an error in a change of 13% (15% among films), against a bar of 10% and 69% for predicting no change", "least_change_taken_as_resolved": "17%"}}, "failed": {"Tauc gap, between like materials": "an error in a change of 29%, against a bar of 9% and 24% for predicting no change"}}, "atoms_in_the_cell": {"Ge": 20, "Sb": 50, "Te": 32}, "density_g_per_cm3": 5.965, "youngs_modulus_gpa": 30.231, "mean_coordination": 3.059, "mean_bond_length_angstrom": 2.825, "formation_energy_ev_per_atom": 0.089, "bulk_modulus_gpa": 24.379, "shear_modulus_gpa": 11.687, "failures": [], "structure_from_the_learned_potential": {"cubic_cell_side_angstrom": 14.738, "positions_angstrom": {"Ge": [[1.991, 14.481, 13.38], [1.666, 12.349, 2.737], [13.407, 6.919, 12.619], [14.611, 2.248, 11.445], [8.096, 3.937, 4.404], [0.099, 14.493, 11.692], [10.365, 2.419, 7.998], [11.051, 6.767, 11.588], [12.912, 10.353, 10.431], [6.209, 0.382, 5.729], [4.791, 6.558, 6.258], [9.595, 10.483, 12.416], [1.168, 3.663, 5.712], [12.067, 10.458, 12.72], [14.28, 2.918, 9.105], [4.883, 11.736, 12.59], [8.568, 7.152, 12.058], [2.956, 0.98, 8.112], [1.045, 6.113, 5.22], [13.114, 11.394, 6.005]], "Sb": [[1.442, 7.97, 1.408], [10.871, 4.33, 10.368], [3.282, 6.783, 8.407], [2.777, 10.027, 13.121], [6.753, 0.386, 2.925], [12.33, 3.071, 12.539], [0.803, 6.768, 10.942], [8.861, 6.582, 5.713], [2.31, 2.35, 3.719], [5.333, 7.261, 14.738], [3.283, 14.361, 5.828], [13.278, 5.364, 8.757], [10.974, 14.112, 11.414], [1.362, 4.209, 12.467], [9.993, 1.758, 13.54], [14.72, 14.142, 3.936], [14.352, 6.263, 2.992], [13.346, 4.957, 14.418], [10.888, 6.414, 0.179], [4.828, 13.899, 1.223], [3.242, 7.319, 4.235], [4.77, 2.992, 13.976], [12.778, 12.862, 9.457], [8.348, 2.635, 11.193], [6.712, 8.41, 6.37], [10.9, 0.666, 1.716], [14.616, 3.392, 2.388], [6.656, 3.126, 2.151], [0.494, 7.748, 7.247], [8.587, 12.874, 12.865], [5.19, 5.37, 10.357], [7.212, 7.931, 9.857], [11.338, 6.472, 3.085], [13.531, 2.634, 5.063], [8.851, 5.932, 8.505], [2.334, 9.669, 5.89], [3.704, 3.051, 11.258], [6.657, 9.262, 3.567], [4.762, 12.771, 7.874], [9.15, 4.092, 0.431], [4.11, 9.679, 0.998], [6.931, 3.771, 8.655], [4.187, 14.257, 11.86], [1.996, 3.459, 8.24], [8.519, 12.777, 3.098], [4.196, 4.488, 3.158], [10.037, 9.179, 6.377], [10.69, 14.223, 4.451], [9.004, 10.2, 9.813], [6.275, 11.606, 0.158]], "Te": [[13.635, 0.657, 1.118], [0.53, 10.015, 3.243], [10.965, 12.351, 7.319], [11.414, 8.348, 9.404], [10.699, 3.668, 3.038], [2.3, 1.81, 0.183], [3.992, 9.541, 8.385], [6.992, 6.724, 2.378], [12.066, 4.83, 6.199], [10.216, 12.727, 0.736], [9.049, 0.422, 9.365], [12.757, 12.827, 13.485], [8.731, 1.655, 5.711], [5.495, 4.061, 6.016], [13.425, 8.905, 14.341], [0.797, 12.84, 6.395], [12.727, 8.744, 5.579], [1.932, 13.873, 9.757], [1.456, 12.361, 0.116], [7.318, 4.99, 12.938], [6.344, 0.634, 13.651], [12.586, 12.21, 3.494], [4.082, 12.188, 3.647], [0.657, 9.862, 10.166], [3.146, 5.464, 0.625], [3.433, 7.435, 12.145], [9.508, 9.805, 3.611], [8.283, 8.878, 14.001], [6.659, 11.919, 10.619], [5.501, 0.767, 8.766], [12.816, 1.097, 7.912], [7.062, 12.599, 6.235]]}}, "structure_relaxed_by_dft": {"cubic_cell_side_angstrom": 14.791, "positions_angstrom": {"Ge": [[1.929, 14.456, 13.429], [1.826, 12.33, 2.898], [13.569, 7.025, 12.662], [14.573, 2.083, 11.56], [7.998, 4.06, 4.361], [0.013, 14.3, 11.688], [10.29, 2.379, 8.055], [11.173, 6.935, 11.644], [13.0, 10.5, 10.444], [6.395, 0.455, 5.746], [4.918, 6.54, 6.167], [9.747, 10.588, 12.461], [1.106, 3.679, 5.811], [12.25, 10.612, 12.78], [14.219, 2.707, 9.189], [4.934, 11.754, 12.523], [8.644, 7.257, 12.138], [2.827, 0.833, 8.016], [0.985, 6.154, 5.437], [12.93, 11.608, 5.854]], "Sb": [[1.374, 7.872, 1.527], [10.919, 4.511, 10.394], [3.371, 6.543, 8.331], [2.698, 10.196, 12.96], [6.731, 0.354, 2.954], [12.373, 3.217, 12.598], [0.802, 6.651, 10.837], [8.994, 6.632, 5.853], [2.32, 2.418, 3.78], [5.276, 7.272, 14.721], [3.42, 14.453, 5.657], [13.308, 5.188, 8.87], [10.906, 14.324, 11.423], [1.334, 4.147, 12.447], [10.031, 1.934, 13.551], [0.679, 14.128, 4.631], [14.441, 6.163, 3.115], [13.422, 5.069, 14.522], [11.016, 6.575, 0.157], [4.772, 13.877, 1.302], [3.167, 7.243, 4.253], [4.819, 2.935, 13.992], [12.793, 13.023, 9.524], [8.05, 2.58, 11.31], [6.786, 8.469, 6.303], [10.952, 0.76, 1.66], [14.672, 3.325, 2.39], [6.7, 3.048, 2.07], [0.238, 8.012, 7.306], [8.676, 12.976, 12.944], [5.18, 5.404, 10.367], [7.188, 8.114, 10.029], [11.486, 6.564, 3.038], [13.515, 2.62, 5.067], [8.82, 6.07, 8.651], [2.347, 9.656, 5.917], [3.699, 3.031, 11.235], [6.825, 9.345, 3.49], [4.733, 12.797, 7.802], [9.196, 4.269, 0.445], [3.982, 9.716, 0.799], [7.069, 3.809, 8.759], [4.136, 14.284, 11.866], [1.89, 3.294, 8.339], [8.588, 12.831, 3.19], [4.253, 4.477, 3.111], [10.092, 9.248, 6.495], [10.814, 14.338, 4.359], [9.067, 10.291, 9.843], [6.201, 11.591, 0.172]], "Te": [[13.653, 0.71, 1.137], [0.506, 10.066, 3.269], [10.94, 12.484, 7.352], [11.514, 8.469, 9.472], [10.806, 3.799, 2.997], [2.394, 1.717, 0.192], [3.897, 9.311, 8.49], [6.957, 6.776, 2.303], [12.095, 4.82, 6.265], [10.257, 12.805, 0.729], [8.952, 0.386, 9.373], [12.859, 13.09, 13.546], [8.866, 1.794, 5.646], [5.524, 3.995, 5.904], [13.708, 9.064, 14.364], [0.486, 12.334, 6.815], [12.827, 8.932, 5.535], [2.076, 13.644, 9.699], [1.443, 12.372, 0.278], [7.364, 5.066, 12.967], [6.258, 0.465, 13.861], [12.687, 12.399, 3.391], [4.239, 11.943, 3.798], [0.695, 9.968, 10.075], [3.108, 5.421, 0.552], [3.279, 7.519, 12.172], [9.675, 9.874, 3.684], [8.362, 9.016, 14.053], [6.736, 12.064, 10.576], [5.405, 0.683, 8.648], [12.735, 0.987, 7.834], [7.131, 12.656, 6.196]]}}, "run_times": ["melt and quench on a learned NEP in LAMMPS, and an anneal on PET-MAD-S 1.6, 6 runs (98 to 102 atoms): 738 to 1,216 s each on 4 vCPUs (AMD EPYC, Intel Xeon).", "r²SCAN+rVV10 relaxation in VASP, 6 runs (98 to 102 atoms): 619 to 2,013 s each on 16 vCPUs (AMD EPYC).", "a step, with no result, 4 runs: 93 to 7,977 s each on 16 vCPUs (AMD EPYC).", "r²SCAN+rVV10 elastic constants in VASP, 6 runs (98 to 102 atoms): 869 to 1,778 s each on 16 vCPUs (AMD EPYC, Intel Xeon).", "HSE06 levels in VASP, 4 runs (98 to 102 atoms): 178 to 218 s each on 16 vCPUs (AMD EPYC).", "r²SCAN optical spectrum in VASP, 4 runs (98 to 102 atoms): 449 to 730 s each on 16 vCPUs (AMD EPYC)."]}